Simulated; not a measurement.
{"formula": "Cd2MnSe3", "space_group": "Cc", "property": "magnetic ground state among collinear orders", "method": {"name": "r²SCAN+rVV10", "program": "dft", "known_error": "On insulators without a U in our tests, it told rightly whether a magnet has a net moment or is an antiferromagnet in 124 of 135, missed measured ordered moments by 0.4 μB on average, and gave an order to 9 of 22 that really have none. Its competing phases and elements may have used any of our builds. Put on one zero, their energies agreed within 0.13 meV per atom in nine of ten, but about one magnetic run in fifty ended in another state."}, "notes": ["The moments are spins alone, and a site's is that within a sphere whose radius is about 0.4 of its atom's shortest bond.", "Without a U, the gap in r²SCAN+rVV10 of a compound with moments on an open d shell can be several times too narrow."], "caution": "Some of these results are doubtful; see the notes after them.", "structure": {"cell": {"a": 7.36, "b": 12.747, "c": 7.345, "beta": 109.38}, "sites": [["Cd", "4a", 0, 0.0838, 0], ["Cd", "4a", 0.0013, 0.2526, 0.4999], ["Mn", "4a", 0.0018, 0.4192, 0.0018], ["Se", "4a", 0.119, 0.4231, 0.3657], ["Se", "4a", 0.1217, 0.2572, 0.8806], ["Se", "4a", 0.1383, 0.0841, 0.381]], "relaxed_in": "r²SCAN+rVV10", "starting_structure": "a calculated one from the Alexandria database"}, "values": {"magnetic_order": "antiferromagnetic", "kind_of_order_is_decided_in_this_method": true, "net_moment_μB_per_formula_unit": 0.0, "site_moments_μB": {"Mn": [4.26, -4.26]}, "list_of_orders": [{"order": "the ground state's order (spins opposed in all of the Mn–Mn pairs at 4.23 Å, half at 6.05 Å, 2/5 at 7.36 Å and half at 7.40 Å)", "energy_meV_per_magnetic_atom": -39}, {"order": "spins opposed in all of the Mn–Mn pairs at 4.23 Å, none at 6.05 Å, 3/5 at 7.36 Å and none at 7.40 Å", "energy_meV_per_magnetic_atom": -37}, {"order": "spins opposed in all of the Mn–Mn pairs at 4.23 Å, all at 6.05 Å, 1/5 at 7.36 Å and all at 7.40 Å", "energy_meV_per_magnetic_atom": -36}, {"order": "spins opposed in half of the Mn–Mn pairs at 4.23 Å, half at 6.05 Å, 7/10 at 7.36 Å and half at 7.40 Å", "energy_meV_per_magnetic_atom": -23}, {"order": "parallel spins", "energy_meV_per_magnetic_atom": 0}]}, "ground_state": {"method": "r²SCAN+rVV10", "program": "dft", "energy_above_hull_meV_per_atom": 12}, "notes_on_the_results": {"notes": ["By their coarse meshes of k-points, the list's energies can be several meV off.", "Spins are opposed in all of the Mn–Mn pairs at 4.21 Å and in half at 6.06 Å. The spins form alternating (1 1 −2) layers, 3.5 Å apart.", "This is the lowest state found from ten collinear starts. The list's distances and energies, per Mn, are from rougher runs with fewer k-points, on the structure relaxed from parallel spins. With the two compared states relaxed and with the full k-points, this state lies 41 meV per Mn below parallel spins. The list leaves out further states, from −21 up."]}}